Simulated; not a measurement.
{"formula": "MgO", "space_group": "Fm-3m", "property": "the electronic and static permittivities, Born charges and optical vibrations at Γ", "method": {"name": "the dielectric response, starting from the crystal as relaxed in revPBE+D3", "program": "our DFT code", "run_in": "revPBE+D3", "as_run": ["Our DFT code calculated the response to a field and the vibrations at Γ by perturbation theory in revPBE+D3, for the relaxed crystal."], "by_quantity": ["birefringence: revPBE+D3, of the electrons alone, at long wavelengths; in size", "refractive index: revPBE+D3, of the electrons alone, at long wavelengths"], "in_general": "Perturbation theory gives the electronic permittivity and, except in most magnets, the Born charges. Where it can't take the ground state's functional, another stands in. Harmonic vibrations give the ions' part. Against measurements, r²SCAN's electronic permittivity was typically 5% off (HSE06's 2%), at worst 31% high or 66% low, and the top frequency 3%. Across 120 crystals, r²SCAN's static permittivity was typically 4% off below 20, and 21% above. Our DFT code gives the electrons' response and force constants. A repeat uses VASP. Our own scripts take slopes where runs give only forces or Berry phases, impose symmetry and sum rules, find the modes, and apply Gonze and Lee's formulas."}, "notes": ["Our DFT code calculated the response to a field and the vibrations at Γ by perturbation theory in revPBE+D3, for the relaxed crystal."], "values": {"electronic_permittivity": 3.17, "static_permittivity": 9.7, "refractive_index": 1.782, "birefringence": 0, "lowest_optical_vibration_at_Γ_in_cm⁻¹": 409, "highest_vibration_at_Γ_without_the_longitudinal_shift_in_cm⁻¹": 409, "highest_vibration_at_Γ_with_the_longitudinal_shift_in_cm⁻¹": 713}, "structure": {"cell": {"a": 4.197}, "sites": [["Mg", "4a", 0, 0, 0], ["O", "4b", 0.5, 0.5, 0.5]], "relaxed_in": "revPBE+D3", "starting_structure": "a measured one from the Crystallography Open Database"}, "notes_on_the_results": {"notes": ["Electronic permittivity ε∞, with the ions held: 3.17. Well below the gap and above the vibrations, the mean gives a refractive index of 1.782.", "Born charges in e, as means over directions: Mg +1.98, O −1.98.", "Static permittivity, with the ions free and the cell held: 9.65. The ions' part comes from the vibration at 409 cm⁻¹, whose kinetic energy is 60% O and 40% Mg.", "Optical vibrations at Γ, without the longitudinal shift, in cm⁻¹: 409* (×3). Those marked * are infrared-active. With the field that a long polar wave brings, the highest frequency in any direction is 713 cm⁻¹."]}, "run_times": {"this_calculation": ["Our DFT code, revPBE+D3 DFPT Γ-point phonons, permittivity and Born charges with their ground state (2 atoms, 8×8×8 k-mesh, 8×8×8 k-mesh for the field's response in a reduced basis): 4 s on 4 vCPUs (Intel Xeon)."]}}